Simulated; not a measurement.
{"formula": "Na2Fe(CO3)(SO4)", "space_group": "P2_1/m", "property": "refractive index and optical absorption", "method": {"name": "r²SCAN+U by independent particles, moved to HSE06's gap, without excitons, local fields, phonons or spin–orbit coupling", "program": "dft", "known_error": "We have no test on magnets, and in our tests on 54 other crystals with direct gaps over 1.2 eV, it missed the refractive index measured below the gap by 3% on average."}, "notes": ["In a magnet one shift for all transitions is crude, and those within an ion's own shell, which colour many such crystals, are missing.", "The onsets share the error of HSE06's gap. In our tests on 44 magnetic insulators of 3d metals, HSE06 missed the measured gap, mostly an edge of absorption, by 0.7 eV on average, and was usually too wide.", "The remaining notes are on the crystal's structure and ground state.", "In our tests on oxides, the gap in r²SCAN with a U missed measured ones by 0.5 eV on average, and was about as often too wide as too narrow.", "r²SCAN+U can choose the wrong magnetic order, or give one to a crystal that really has none."], "structure": {"cell": {"a": 5.144, "b": 6.73, "c": 8.973, "beta": 90.91}, "sites": [["Na", "4f", 0.233, 0.0025, 0.2895], ["Fe", "2e", 0.778, 0.25, 0.1411], ["C", "2e", 0.7253, 0.25, 0.4202], ["S", "2e", 0.2767, 0.25, 0.92], ["O", "2e", 0.1741, 0.25, 0.0746], ["O", "2e", 0.5387, 0.25, 0.3175], ["O", "2e", 0.5667, 0.25, 0.9296], ["O", "2e", 0.6746, 0.25, 0.5562], ["O", "2e", 0.9572, 0.25, 0.3679], ["O", "4f", 0.1831, 0.072, 0.8401]], "relaxed_in": "r²SCAN+U (U = 2.5 eV on Fe)", "starting_structure": "a calculated one from the Materials Project"}, "values": {"refractive_index_at_long_wavelengths": 1.57, "electronic_permittivity": 2.47, "refractive_index_at_589_nm": 1.59, "refractive_index_at_589_nm_by_polarisation": {"along b": 1.54, "at 13° from a": 1.59, "at 12° from c": 1.63}, "birefringence_at_long_wavelengths": 0.089, "birefringence_at_589_nm": 0.096, "abbe_number": 54, "onset_of_direct_absorption_at_1_per_μm_eV": 5.27, "onset_above_band_gap_eV": 1.05, "onset_of_direct_absorption_at_10_per_μm_eV": 5.32, "direct_absorption_at_589_nm_per_μm": 0, "efficiency_of_an_ideal_solar_cell_0.5_μm_thick_by_direct_absorption_percent": 0.0}, "ground_state": {"method": "r²SCAN+U", "program": "dft", "energy_above_hull_meV_per_atom": 54, "magnetic_order": "antiferromagnetic"}, "notes_on_the_results": {"notes": ["Every transition is moved up by 0.72 eV, which makes the least direct gap 4.24 eV, as in HSE06. That is also its band gap, to within 0.02 eV.", "The transition across r²SCAN+U's least direct gap is forbidden or nearly so: its Kane energy 2|p|²/m is under 0.01 eV. No transition at that point up to 3.0 eV higher has a mean Kane energy of 1 eV.", "Direct absorption that is under 1 per μm, but can still matter in a thick piece, begins at the least direct gap of 4.24 eV.", "Some polarisation reaches 1 per μm at 4.66 eV, and each has done so by 5.87 eV. But they don't all reach it at once until 6.36 eV.", "Up to 11 eV, the mean ε₂, smoothed by 0.1 eV, has peaks of 0.21 at 5.3 eV, 0.88 at 6.0 eV, 0.67 at 7.6 eV and 3.3 at 8.9 eV."]}, "run_times": {"this_property": ["HSE06 single point with band energies (48 atoms, 12 k-points, bands at 4 k-points, spin-polarised): 38 s on 32 vCPUs (AMD EPYC).", "r²SCAN+U single point with independent-particle optics (48 atoms, 72 k-points, 36-point k-mesh for the optics, 328 bands, k·p interpolation between the k-points, spin-polarised): 98 s on 16 vCPUs (AMD EPYC).", "r²SCAN+U single point with independent-particle optics (48 atoms, 72 k-points, 1 k-point for the optics, 100 empty bands, spin-polarised): 65 s on 16 vCPUs (AMD EPYC).", "Together these used 64 vCPU-minutes."]}}